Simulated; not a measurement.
{"material": "amorphous AlGaO₃ on monolayer MoTe₂", "family": "amorphous insulators on monolayer channels", "design": {"channel": "MoTe2", "host": "Al", "guest": "Ga", "share": 0.5, "nitrogen": 0}, "what": "one cell of amorphous AlGaO₃", "formula": "Al25Ga25O75", "method": "Quenched from the melt with the learned potential PET-MAD, which also gave the vibrations, and relaxed with its cell in r²SCAN (our DFT code). The gap with vibrations is from one snapshot, so its difference from the gap at rest is noisy. A gap is at Γ. It passes over one filled level for every 20 anions, and up to as many empty ones that are spread over fewer than ten atoms. The optical permittivity is from r²SCAN in VASP.", "check_against_measurements": {"summary": "This method failed its check, against 20 barriers for holes by photoemission on MoS₂ and WS₂ of one or more layers. A change of insulator was 1.31 eV off (root mean square), where 0.5 was allowed and predicting no change gives 1.28. The values were 1.0 eV off, and the worst, one each of TiO₂ and ZnO, 2.5 eV. Three changes of channel on silica were 0.95 eV off, against 0.57. Six conduction edges by internal photoemission were from 0.4 eV too low to 1.4 eV too high. These figures are from before hydrogen was tethered to the anions in the melt. The channel's gap, which the barrier for electrons subtracts, is unchecked, as are the density, the permittivity and the bonds.", "properties": {}}, "caveats": ["By our own rule, a cell is partly crystallised if its cations' strongest Bragg peak is over half a perfect crystal's. Glassy ones have 0.15 to 0.4 of it, and some lie between.", "The hybrid's gaps of these glasses can miss those of real films by about 2 eV either way. Silica's is 9.9 eV against a measured 8.9 (Afanas'ev and Stesmans, 2000)."], "quench_ps": 14.4, "partly_crystallised": false, "density_g_cm3": 3.824, "optical_permittivity_zz": 2.916, "gap_ev": {"r2scan": 3.072, "hse06": 4.226, "dielectric_dependent_pbe0": 5.918, "dielectric_dependent_pbe0_with_vibrations": 5.699}, "cations": {"Al": {"anions_around": 4.24, "median_bond_angstrom": 1.793}, "Ga": {"anions_around": 4.36, "median_bond_angstrom": 1.887}}, "largest_force_left_ev_angstrom": 0.016, "structure_from_learned_potential": {"lattice_angstrom": [[11.623, 0.0, 0.0], [0.0, 11.623, 0.0], [0.0, 0.0, 11.623]], "sites_fractional": [["Al", 0.4191, 0.3883, 0.287], ["O", 0.703, 0.206, 0.7024], ["O", 0.9723, 0.8783, 0.7111], ["O", 0.2323, 0.2376, 0.6532], ["Ga", 0.385, 0.218, 0.6225], ["Al", 0.4034, 0.8645, 0.9345], ["O", 0.1215, 0.0334, 0.5245], ["Ga", 0.5694, 0.503, 0.9272], ["Ga", 0.284, 0.117, 0.0911], ["Ga", 0.9411, 0.3759, 0.5395], ["Ga", 0.158, 0.0948, 0.6728], ["O", 0.2701, 0.6147, 0.241], ["O", 0.5562, 0.9036, 0.9222], ["O", 0.5656, 0.3708, 0.2075], ["O", 0.4534, 0.3578, 0.6705], ["Al", 0.6473, 0.8418, 0.81], ["Ga", 0.5195, 0.0648, 0.9994], ["O", 0.8332, 0.5128, 0.8873], ["Al", 0.9374, 0.6833, 0.1194], ["Ga", 0.9445, 0.79, 0.8464], ["O", 0.2015, 0.249, 0.0442], ["Ga", 0.9002, 0.0181, 0.7066], ["O", 0.2115, 0.5469, 0.471], ["O", 0.9992, 0.2456, 0.184], ["O", 0.0833, 0.23, 0.4241], ["O", 0.6712, 0.9511, 0.7105], ["O", 0.0065, 0.1574, 0.9406], ["Ga", 0.0815, 0.1576, 0.2812], ["O", 0.046, 0.4659, 0.7924], ["O", 0.8941, 0.4527, 0.4078], ["Ga", 0.6504, 0.7191, 0.5682], ["O", 0.5624, 0.5988, 0.1651], ["O", 0.2388, 0.1254, 0.2559], ["Ga", 0.3243, 0.6241, 0.3925], ["O", 0.8244, 0.0486, 0.8366], ["O", 0.182, 0.795, 0.1375], ["O", 0.6556, 0.5586, 0.5676], ["O", 0.2681, 0.4945, 0.6959], ["O", 0.367, 0.7747, 0.3221], ["Al", 0.1677, 0.3957, 0.437], ["Ga", 0.0328, 0.9279, 0.4457], ["O", 0.9455, 0.8321, 0.1619], ["O", 0.9838, 0.3923, 0.0079], ["Ga", 0.5639, 0.617, 0.3225], ["Al", 0.6205, 0.9714, 0.2414], ["Al", 0.8824, 0.9653, 0.2121], ["Ga", 0.7591, 0.9513, 0.4701], ["Al", 0.6172, 0.0829, 0.7432], ["Al", 0.4657, 0.8421, 0.4096], ["Ga", 0.0565, 0.5224, 0.9449], ["O", 0.7617, 0.9663, 0.308], ["O", 0.3634, 0.6872, 0.5667], ["O", 0.3027, 0.3375, 0.4009], ["O", 0.0912, 0.3923, 0.5766], ["O", 0.0026, 0.1456, 0.6753], ["O", 0.0134, 0.5689, 0.1801], ["Al", 0.2362, 0.613, 0.6085], ["O", 0.7927, 0.6447, 0.1012], ["O", 0.6576, 0.0767, 0.5015], ["Al", 0.9968, 0.1416, 0.5191], ["Al", 0.4235, 0.7922, 0.6645], ["O", 0.6068, 0.8433, 0.1726], ["O", 0.7961, 0.2604, 0.9528], ["O", 0.4229, 0.457, 0.916], ["O", 0.673, 0.4392, 0.0224], ["Al", 0.8283, 0.4018, 0.0103], ["Al", 0.0517, 0.2601, 0.0432], ["O", 0.4506, 0.2285, 0.2978], ["Al", 0.6747, 0.4777, 0.1749], ["Al", 0.1596, 0.382, 0.7206], ["O", 0.7673, 0.8101, 0.5303], ["O", 0.3739, 0.9976, 0.0099], ["O", 0.252, 0.3433, 0.8457], ["O", 0.9876, 0.6719, 0.9656], ["Ga", 0.5612, 0.7323, 0.0793], ["O", 0.5882, 0.1469, 0.8805], ["Ga", 0.0788, 0.8857, 0.083], ["O", 0.1919, 0.5058, 0.0216], ["Al", 0.5275, 0.2275, 0.1716], ["Al", 0.3649, 0.42, 0.7819], ["O", 0.8514, 0.0457, 0.0936], ["Ga", 0.7261, 0.2122, 0.5459], ["Ga", 0.1786, 0.5049, 0.1836], ["O", 0.5225, 0.9738, 0.3616], ["O", 0.4914, 0.1053, 0.6609], ["Al", 0.9074, 0.5217, 0.7514], ["O", 0.024, 0.9027, 0.9331], ["Al", 0.0989, 0.0376, 0.917], ["Al", 0.3104, 0.7451, 0.1769], ["O", 0.7816, 0.7859, 0.87], ["Al", 0.5022, 0.0393, 0.5142], ["O", 0.596, 0.0905, 0.1457], ["Al", 0.0075, 0.7529, 0.6242], ["O", 0.8958, 0.0139, 0.529], ["O", 0.447, 0.5199, 0.3695], ["O", 0.1477, 0.0296, 0.0629], ["O", 0.8449, 0.4403, 0.6426], ["Ga", 0.6837, 0.2752, 0.8461], ["O", 0.1383, 0.7021, 0.6662], ["O", 0.5709, 0.7482, 0.7032], ["Ga", 0.297, 0.3755, 0.0091], ["O", 0.3769, 0.1274, 0.4882], ["O", 0.4036, 0.762, 0.0544], ["O", 0.6977, 0.5358, 0.3215], ["O", 0.6047, 0.6583, 0.9368], ["Ga", 0.9511, 0.4328, 0.2522], ["O", 0.874, 0.2351, 0.5025], ["O", 0.0114, 0.7836, 0.4769], ["O", 0.4499, 0.8975, 0.5513], ["Al", 0.3234, 0.1913, 0.3636], ["O", 0.6311, 0.4191, 0.7974], ["O", 0.1059, 0.4176, 0.2984], ["Al", 0.8608, 0.1161, 0.9638], ["O", 0.5691, 0.7337, 0.4261], ["O", 0.1956, 0.0374, 0.807], ["O", 0.9185, 0.6681, 0.7204], ["O", 0.3251, 0.4067, 0.1669], ["Ga", 0.744, 0.4766, 0.4569], ["O", 0.0018, 0.0123, 0.3082], ["Ga", 0.7687, 0.6478, 0.9479], ["Ga", 0.5996, 0.4247, 0.6405], ["O", 0.3675, 0.8231, 0.7976], ["O", 0.6544, 0.3481, 0.5095], ["O", 0.8187, 0.4108, 0.167], ["O", 0.4273, 0.2042, 0.0581]]}, "structure_after_r2scan": {"lattice_angstrom": [[11.958, 0.219, 0.12], [0.219, 11.665, -0.197], [0.12, -0.197, 11.272]], "sites_fractional": [["Al", 0.4135, 0.3902, 0.2901], ["O", 0.7056, 0.2005, 0.7047], ["O", 0.9626, 0.8722, 0.7072], ["O", 0.2217, 0.2386, 0.6531], ["Ga", 0.3755, 0.2205, 0.6349], ["Al", 0.4115, 0.8594, 0.9442], ["O", 0.111, 0.027, 0.519], ["Ga", 0.569, 0.5026, 0.931], ["Ga", 0.2788, 0.1138, 0.091], ["Ga", 0.9623, 0.352, 0.511], ["Ga", 0.1442, 0.0999, 0.6678], ["O", 0.2675, 0.624, 0.2449], ["O", 0.5548, 0.9111, 0.9171], ["O", 0.5607, 0.3641, 0.2069], ["O", 0.4459, 0.3629, 0.668], ["Al", 0.6541, 0.8504, 0.8069], ["Ga", 0.5155, 0.0628, 0.9962], ["O", 0.8348, 0.5091, 0.8773], ["Al", 0.9332, 0.6867, 0.1176], ["Ga", 0.9439, 0.7877, 0.8447], ["O", 0.1994, 0.2451, 0.0391], ["Ga", 0.8927, 0.0138, 0.7079], ["O", 0.214, 0.5744, 0.4772], ["O", 0.0044, 0.2582, 0.1879], ["O", 0.0604, 0.2259, 0.435], ["O", 0.6779, 0.9562, 0.705], ["O", 0.0057, 0.1523, 0.9428], ["Ga", 0.0768, 0.1592, 0.2842], ["O", 0.0481, 0.4607, 0.7907], ["O", 0.8996, 0.4401, 0.3956], ["Ga", 0.6528, 0.715, 0.568], ["O", 0.5743, 0.59, 0.1747], ["O", 0.2324, 0.1337, 0.2621], ["Ga", 0.3291, 0.64, 0.3984], ["O", 0.8247, 0.0372, 0.8477], ["O", 0.2009, 0.794, 0.1095], ["O", 0.6562, 0.556, 0.578], ["O", 0.265, 0.505, 0.701], ["O", 0.3693, 0.7821, 0.323], ["Al", 0.1764, 0.4335, 0.4393], ["Ga", 0.031, 0.9181, 0.4418], ["O", 0.9546, 0.834, 0.1659], ["O", 0.9838, 0.3904, 0.0031], ["Ga", 0.5679, 0.5979, 0.3385], ["Al", 0.6249, 0.9735, 0.2397], ["Al", 0.8832, 0.9685, 0.2159], ["Ga", 0.7515, 0.945, 0.476], ["Al", 0.6155, 0.0875, 0.7406], ["Al", 0.4717, 0.8448, 0.4063], ["Ga", 0.0548, 0.5207, 0.9478], ["O", 0.7608, 0.9653, 0.3089], ["O", 0.3658, 0.6948, 0.5741], ["O", 0.2976, 0.3486, 0.4084], ["O", 0.0967, 0.4072, 0.5695], ["O", 0.9891, 0.1405, 0.6745], ["O", 0.0106, 0.5699, 0.1725], ["Al", 0.2407, 0.631, 0.6234], ["O", 0.7933, 0.6607, 0.0958], ["O", 0.6503, 0.0749, 0.5037], ["Al", 0.9776, 0.1258, 0.5147], ["Al", 0.429, 0.8004, 0.6684], ["O", 0.6144, 0.8455, 0.1683], ["O", 0.8023, 0.2601, 0.9468], ["O", 0.4241, 0.4697, 0.9211], ["O", 0.6738, 0.4312, 0.0186], ["Al", 0.8308, 0.4029, 0.0007], ["Al", 0.0534, 0.2606, 0.0392], ["O", 0.4406, 0.2321, 0.2988], ["Al", 0.6744, 0.4587, 0.1808], ["Al", 0.1652, 0.387, 0.7143], ["O", 0.7646, 0.7991, 0.5186], ["O", 0.3755, 0.9943, 0.0208], ["O", 0.2642, 0.3458, 0.8424], ["O", 0.9868, 0.6718, 0.9613], ["Ga", 0.5743, 0.7219, 0.0913], ["O", 0.5898, 0.1509, 0.8857], ["Ga", 0.0847, 0.8799, 0.0825], ["O", 0.1881, 0.4994, 0.0206], ["Al", 0.5193, 0.2248, 0.1699], ["Al", 0.3642, 0.4349, 0.7864], ["O", 0.8541, 0.0554, 0.1031], ["Ga", 0.7225, 0.2083, 0.5433], ["Ga", 0.1792, 0.5148, 0.1855], ["O", 0.5233, 0.9749, 0.36], ["O", 0.488, 0.1123, 0.6672], ["Al", 0.9147, 0.5134, 0.7377], ["O", 0.0256, 0.8987, 0.9323], ["Al", 0.097, 0.0301, 0.9162], ["Al", 0.3166, 0.745, 0.1749], ["O", 0.7818, 0.7839, 0.8618], ["Al", 0.4984, 0.0439, 0.5144], ["O", 0.5919, 0.0899, 0.1445], ["Al", 0.01, 0.7474, 0.6198], ["O", 0.8871, 0.0015, 0.5302], ["O", 0.4409, 0.5214, 0.3748], ["O", 0.1458, 0.0265, 0.0662], ["O", 0.8595, 0.433, 0.6192], ["Ga", 0.6819, 0.2758, 0.8528], ["O", 0.1381, 0.7191, 0.6788], ["O", 0.5737, 0.7595, 0.7048], ["Ga", 0.2964, 0.3674, 0.0102], ["O", 0.3732, 0.1322, 0.4916], ["O", 0.4212, 0.7572, 0.0615], ["O", 0.6951, 0.5108, 0.3362], ["O", 0.6106, 0.6537, 0.9382], ["Ga", 0.9567, 0.4291, 0.2403], ["O", 0.8628, 0.2234, 0.4908], ["O", 0.0178, 0.7738, 0.4674], ["O", 0.4514, 0.9034, 0.5538], ["Al", 0.3171, 0.2007, 0.3696], ["O", 0.6274, 0.4152, 0.7949], ["O", 0.1099, 0.4305, 0.302], ["Al", 0.8632, 0.1178, 0.9683], ["O", 0.5652, 0.7288, 0.4292], ["O", 0.1884, 0.0372, 0.7994], ["O", 0.9253, 0.6583, 0.7086], ["O", 0.3231, 0.4099, 0.1685], ["Ga", 0.7609, 0.4647, 0.4749], ["O", 0.9978, 0.0163, 0.3118], ["Ga", 0.7689, 0.6474, 0.939], ["Ga", 0.5883, 0.424, 0.6378], ["O", 0.3681, 0.8198, 0.8061], ["O", 0.6548, 0.3454, 0.5099], ["O", 0.8212, 0.4157, 0.1596], ["O", 0.4197, 0.2038, 0.056]]}, "run_times": ["r²SCAN and HSE06 on the channel in our DFT code, 2 runs (3 to 12 atoms): 17 to 235 s each on 16 vCPUs (AMD EPYC, Intel Xeon).", "melt, quench and vibrations of the glass with PET-MAD, 6 runs (125 atoms): 2,563 to 3,198 s each on 4 vCPUs (AMD EPYC).", "r²SCAN relaxation of the glass in our DFT code, 6 runs (125 atoms): 83 to 258 s each on 16 vCPUs (AMD EPYC).", "levels of the glass in our DFT code, once with HSE06 and twice with dielectric-dependent PBE0, 6 runs (125 atoms): 264 to 330 s each on 16 vCPUs (AMD EPYC).", "melt and quench of the film with PET-MAD, 16 runs (182 atoms): 2,465 to 5,825 s each on 4 vCPUs (AMD EPYC).", "relaxation of the sheet on the film with PET-MAD and D3, 16 runs (218 atoms): 410 to 1,453 s each on 4 vCPUs (AMD EPYC).", "r²SCAN+rVV10 relaxation of the stack in our DFT code, 16 runs (218 atoms): 96 to 310 s each on 16 vCPUs (AMD EPYC, Intel Xeon)."]}